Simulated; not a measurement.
{"property": "core-level binding energies and their shifts (XPS)", "surface": "amorphous Si₃N₄ with 4.3 NH₂ and 4.3 NH per nm²", "species": "MeOH (methanol), adsorbed whole. No atom of it is within bonding distance of the surface. It donates 1 hydrogen bond and accepts 1 hydrogen bond.", "structure_from": "r²SCAN+rVV10 in our DFT code relaxed it, after a search with a learned potential. It's the lowest structure found in which the adsorbate stays whole, and its reactions, which may lead lower, weren't searched for. In that functional it lies at -0.78 eV from the clean slab and the free adsorbate.", "series": ["Core levels after adsorption of water and the alcohols, ROH, on amorphous Si₃N₄ with 4.3 NH₂ and 4.3 NH per nm², changing the group R", "Core levels after adsorption of MeOH on NHx-ended silicon nitride, changing its form and face"], "slab": "The slab was cut from a glass that learned NEP potentials quenched from the melt, and that r²SCAN+rVV10 relaxed to zero stress. Its lower part is held, and the cut bonds there are capped with H. The learned PET-MAD-S 1.6 annealed both the glass and the slab's top, and r²SCAN+rVV10 then chose among several forms. Here its cell has 31 Si, 46 N, 32 H, C and O in all, on 1.16 nm², which makes 0.86 of the added species per nm². This is one patch of 1.2 nm² of one glass, whose sites differ from each other and from other patches'. Its top has tetrahedra that share an edge, which may be unusually reactive. The clean face is metastable, as a rearranged form of a slab of 105 atoms lies about 2.9 eV lower in r²SCAN+rVV10.", "definition": "A binding energy is the energy that takes one electron out of that atom's core shell, with the other electrons relaxed and the nuclei held, as in the main line of an X-ray photoelectron spectrum (XPS). It counts from the clean face's vacuum level, with the substrate's own lines held where they are on the clean face, as spectra are aligned in practice. A measured spectrum counts from the sample's Fermi level, and so lies several eV lower, so it's the distances between the lines here, the substrate's included, that compare with one. A shift is this line less the other, so that a positive one is a higher binding energy. Its initial-state part is the change in the depth of the shell's Kohn–Sham level without a hole, and its final-state part is the rest, which is negative where the hole is better screened. Satellites, multiplets and vibrations are left out.", "method": "Plane-wave PAW DFT in VASP 6.6.1, in r²SCAN, HSE06 and PBEsol, all on that one structure, with a cutoff of 450 eV, real-space projectors, Gaussian smearing of 0.05 eV, the Γ point, and the Coulomb kernel cut off across the vacuum. The PAW files are Si_GW, N_GW, H, C and O. Each energy is the difference of two self-consistent total energies, with and without the hole (ΔSCF). The hole is spherical and has no spin, and the rest of the core is frozen. The runs have no spin. The electron leaves the slab. Our own classical correction turns the thin slab, with a hole in every cell, into a thick solid with one hole. It treats the hole as a charge in a layered dielectric (after Komsa and Pasquarello, Phys. Rev. Lett. 110, 095505, 2013), whose permittivity is the slab's own answer to a field in r²SCAN. With a hole the bands' fillings are held, with few or no empty bands, so VASP's warnings of too few bands and of their order are expected. The energy is minimised until a step gains under 3 meV, or for at most 16 steps (twice, if those still gain over 30), in PBEsol from the ground state's orbitals, and then in each other functional from the last one's. That aims at the state which grows out of the ground state, though where the hole pulls an empty level down, electrons can drift into it. Charges are Bader's, from critic2, and count the hole's own. They're only a rough guide to a shift, since a hole makes its atom's basin swell, and the border between two atoms of one element moves easily. So a species' gain of Bader electrons overstates what the hole draws from the slab, most of all where its atom is bonded to the surface. A bond here is a distance within about 0.4 Å of the sum of two covalent radii.", "scale": "The calculation gives only differences, so each functional is made to match one measured line of each element, which no shift depends on: O 1s at 539.9 eV in H2O gas (as given by Ozaki et al., 2016); C 1s at 290.84 eV in CH4 gas (as given by Wang and Chong, 2025); N 1s at 405.52 eV in NH3 gas (as given by Jana and Herbert, 2023); Si 2p3/2 at 107.1 eV in SiH4 gas (our estimate from the 107.3 eV that Ozaki et al., 2016 give for Si 2p, which we take for the doublet's centre).", "known_errors": "Our lab check was on OH, water and small molecules on oxides, half of them on TiO₂. r²SCAN missed 14 measured shifts between two lines of one element in one sample by 0.30 eV on average, or 11% of their mean size (HSE06 by 0.31 eV and PBEsol by 0.29 eV), and by 1.1 at most, and had the right sign in 14 of the 14 of 0.2 eV or more. It missed 4 distances between lines of unlike elements by 0.34 eV on average, or 0.16% (HSE06 by 0.26 eV and PBEsol by 0.53 eV), and by 0.5 at most. That met our own marks. It had no case like this one, with such a species on this sort of substrate, so these values' errors may be larger. On the molecules by which we chose the PAW files, r²SCAN's shifts differed on average from those of all-electron PySCF, whose whole core relaxes, by 0.03 eV for O (2%; 8 molecules; 0.05 eV in the final-state part alone), 0.05 eV for C (1%; 10 molecules; 0.03 eV in the final-state part alone), 0.04 eV for N (1%; 8 molecules; 0.02 eV in the final-state part alone) and 0.18 eV for Si (7%; 6 molecules; 0.11 eV in the final-state part alone). In tests on a few insulators and semiconductors, a line moved by 0.03 eV on average and 0.16 at most with the holes twice as far apart, at the same coverage (21 holes, in PBEsol); by 0.03 eV on average and 0.10 at most with a thicker slab (9 holes, in PBEsol); by 0.01 eV on average and 0.08 at most with a finer k-mesh (15 holes, in PBEsol); by 0.03 eV on average and 0.13 at most with a cutoff of 600 eV and exact projectors (9 holes, in r²SCAN). Between our thin slabs of one compound, the distance of the substrate's own lines from each other varies by up to about 0.4 eV (0.7 in SrTiO₃). No shift of a surface species from a free molecule was checked against measurements, and such a one also has the error of the face's vacuum level. The lines are for this coverage, and include the field of the species in the other cells. In three PBEsol tests outside metals, a quarter of the coverage moved a line by 0.14 to 0.37 eV, or 14 to 27% of the species' change to the vacuum level. A line also depends on its structure: bonds 0.02 Å shorter moved one molecule's Hf 4f by 0.22 eV.", "substrate": {"about": "Its own lines are of a hole on one atom near the clean slab's middle, which is only 5 Å under its outermost atoms, moved by their initial-state shifts to the mean of that element's atoms there.", "binding_energy_eV": {"Si 2p3/2": {"r²SCAN": 105.23, "HSE06": 105.27, "PBEsol": 105.11}, "N 1s": {"r²SCAN": 401.02, "HSE06": 401.07, "PBEsol": 401.17}}, "standard_deviation_of_those_atoms'_levels_in_r²SCAN_eV": {"Si": 0.29, "N": 0.36}, "electronic_permittivity_in_the_slab's_middle_in_r²SCAN": 4.1, "change_of_the_vacuum_level_from_the_clean_face's_in_r²SCAN_eV": 0.1}, "lines": [{"line": "O 1s", "atom": "O1", "which_is": "O in MeOH (which has no bond to the surface), bonded to H and C", "atoms_like_it_with_itself": 1, "bond_lengths_ang": {"H": [0.98], "C": [1.42]}, "hydrogen_bonds": ["accepted from N, 2.20 Å from the H", "donated to N, 1.95 Å from the H"], "height_over_the_clean_face's_outermost_heavy_atom_ang": -0.2, "binding_energy_eV": {"r²SCAN": 536.5, "HSE06": 536.49, "PBEsol": 536.49}, "shifts": [{"from": "free MeOH's O bonded to H and C", "eV": {"r²SCAN": -2.6, "HSE06": -2.61, "PBEsol": -2.69}, "initial-state_part_in_r²SCAN_eV": -0.77, "final-state_part_in_r²SCAN_eV": -1.83}], "in_r²SCAN": {"bader_charge_without_and_with_the_hole_e": [-1.23, null], "species'_gain_of_bader_electrons_with_the_hole": 0.14, "correction_for_the_hole's_images_already_included_eV": 2.53}}, {"line": "C 1s", "atom": "C2", "which_is": "C in MeOH (which has no bond to the surface), bonded to 3 H and O", "atoms_like_it_with_itself": 1, "bond_lengths_ang": {"H": [1.09, 1.1, 1.1], "O": [1.42]}, "height_over_the_clean_face's_outermost_heavy_atom_ang": 0.7, "binding_energy_eV": {"r²SCAN": 290.62, "HSE06": 290.64, "PBEsol": 290.52}, "shifts": [{"from": "free MeOH's C bonded to 3 H and O", "eV": {"r²SCAN": -1.88, "HSE06": -1.88, "PBEsol": -1.96}, "initial-state_part_in_r²SCAN_eV": -0.48, "final-state_part_in_r²SCAN_eV": -1.4}], "in_r²SCAN": {"bader_charge_without_and_with_the_hole_e": [0.53, -0.56], "species'_gain_of_bader_electrons_with_the_hole": 0.09, "correction_for_the_hole's_images_already_included_eV": 2.68}}], "agreement_of_the_functionals": {"shifts_whose_sign_they_agree_on": 2, "shifts_whose_sign_they_disagree_on": 0, "their_mean_span": "0.08 eV, or 4% of the shifts' mean size"}, "structure": {"about": "In Å, with z along the outward normal. The atoms with lines are numbered, and the rest of the species and the slab's nearest atoms follow.", "cell_ang": [[10.728, 0.0, 0.0], [0.593, 10.854, 0.0], [0.0, 0.0, 21.0]], "atoms": ["O1 0.00 0.00 0.00", "C2 -0.36 1.01 0.93", "H 0.52 1.24 1.54", "H -0.68 1.93 0.42", "H -1.16 0.68 1.60", "H -0.85 -0.33 -0.37", "N -2.69 -0.88 -0.65", "H 1.90 1.00 -0.48", "H -3.19 0.00 -0.55", "H -2.95 -1.50 0.11", "H -3.36 2.27 0.04", "H 0.73 -1.82 -2.11", "H 1.42 3.24 -1.13", "N -1.30 2.11 -2.45", "H 3.19 1.71 0.26", "Si -2.86 -1.63 -2.22", "N 2.64 1.69 -0.58", "Si -2.19 3.49 -1.75", "H 0.96 -3.00 -0.29", "N -3.47 2.93 -0.71", "N -2.04 -0.53 -3.33", "N 0.93 3.40 -2.00", "N 0.30 -2.08 -2.99", "H 2.48 -2.30 -0.48", "N 0.68 0.40 -3.36", "Si -0.41 -0.78 -3.78", "N -2.10 -3.18 -2.01", "N -1.39 4.95 -1.28", "Si 0.37 2.06 -2.97"]}, "run_times": ["the ground state of a slab in VASP, in PBEsol and then r²SCAN and then HSE06, with its answer to a field (111 atoms): 552 s on 16 vCPUs (AMD EPYC).", "a core hole of a slab in VASP, in PBEsol and then r²SCAN and then HSE06, 2 runs (111 atoms): 262 to 331 s each on 16 vCPUs (AMD EPYC, Intel Xeon)."]}